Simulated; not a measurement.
{"formula": "Mg4Ta2O9", "space_group": "P-3c1", "property": "relaxed structure and ground state", "method": {"name": "r²SCAN", "program": "VASP 6.6.1", "in_general": "The crystal is relaxed with density functional theory in VASP, a plane-wave PAW code, using r²SCAN, a meta-GGA functional, with spin. DFT starts from a learned potential's guess (PET-MAD or PET-OMat) where that lies near the starting structure, and from the starting structure too where the guess goes far. A few collinear magnetic orders are tried wherever a moment survives, and the relaxation keeps the starting symmetry unless such an order lowers it. All this is at 0 K, for perfectly ordered crystals, without zero-point energy, spin–orbit coupling, a Hubbard U or long-range dispersion forces. VASP gives the energies, forces and stresses, and our own optimiser moves the atoms and the cell, with the stress corrected for the finite cutoff."}, "structure": {"cell": {"a": 5.149, "c": 14.016}, "sites": [["Mg", "4d", "1/3", "2/3", 0.0161], ["Mg", "4d", "1/3", "2/3", 0.3097], ["Ta", "4c", 0, 0, 0.1427], ["O", "6f", 0.2889, 0, 0.25], ["O", "12g", 0.0288, 0.3475, 0.9154]], "relaxed_in": "r²SCAN", "starting_structure": "a measured one from the Crystallography Open Database", "before_relaxation": {"space_group": "P-3c1", "cell": {"a": 5.165, "c": 14.046}, "sites": [["Mg", "4d", "1/3", "2/3", 0.0164], ["Mg", "4d", "1/3", "2/3", 0.3085], ["Ta", "4c", 0, 0, 0.1426], ["O", "6f", 0.29, 0, 0.25], ["O", "12g", 0.033, 0.351, 0.914]]}}, "values": {"volume_Å3_per_atom": 10.73, "density_g_per_cm3": 6.22, "formation_energy_eV_per_atom": -3.113, "cohesive_energy_eV_per_atom": 6.31, "band_gap_eV": 4.83, "least_direct_gap_eV": 4.83, "magnetic_order": "none"}, "measured": ["Measured at an unlisted temperature: a = 5.165 Å and c = 14.046 Å (Halle and Müller-Buschbaum, Zeitschrift für anorganische und allgemeine Chemie, 1988; COD 2002422). The relaxed volume is 0.8% smaller. In the measured cell, the relaxed fractional coordinates put every atom within 0.03 Å of its measured place."], "notes_on_the_results": {"notes": ["Relaxed Mg₄Ta₂O₉: space group P-3c1, 30 atoms in the primitive cell, 10.73 Å³ per atom, 6.22 g/cm³", "Neighbours: Mg1 has 6 O (3 at 2.07 and 3 at 2.14 Å) [MgO₆ octahedron, angles 81 to 100°]. Mg2 has 6 O (3 at 2.02 and 3 at 2.19 Å) [MgO₆ octahedron, angles 79 to 104°]. Ta has 6 O (3 at 1.90 and 3 at 2.12 Å) [TaO₆ octahedron, uneven bonds, angles 75 to 103°]. O1 has 2 Mg at 2.02 Å and 2 Ta at 2.12 Å. O2 has 1 Ta at 1.90 Å and 3 Mg (1 at 2.07, 1 at 2.14 and 1 at 2.19 Å). The shortest Mg–Mg distance is 2.89 Å, Ta–Ta 3.01 Å and Mg–Ta 3.05 Å.", "Formation energy: −3.113 eV per atom, from hcp Mg (space group P6_3/mmc), bcc Ta (space group Im-3m) and O₂ molecules.", "Magnetism: no moments survive from a start with parallel spins.", "Band gap (r²SCAN): 4.83 eV, direct, at Γ. The valence bands are as high at K, to within 0.01 eV."]}, "run_times": {"this_calculation": ["VASP, r²SCAN single point (30 atoms, 36 k-points, spin-polarised, light settings): 6.2 min on 4 vCPUs (Intel Xeon).", "VASP, r²SCAN single point (30 atoms, 72 k-points): 2.3 min on 16 vCPUs (Intel Xeon).", "The learned potential PET-OMat, finite-difference Hessian to precondition DFT's relaxation (30 atoms): 14 s on 4 vCPUs (AMD EPYC).", "VASP, r²SCAN relaxation (30 atoms, 36 k-points, 2 steps): 3.3 min on 16 vCPUs (Intel Xeon).", "VASP, r²SCAN single point with band energies (30 atoms, 36 k-points, bands at 65 k-points): 5.1 min on 16 vCPUs (AMD EPYC).", "Together these used 3.3 vCPU-hours."]}}